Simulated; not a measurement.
{"formula": "MgZnSe2", "space_group": "P3m1", "property": "piezoelectric response", "method": {"name": "r²SCAN+rVV10, from the Berry phases and stresses of strained cells, the Born charges and the vibrations at Γ, at 0 K, with the response to a field in r²SCAN", "program": "dft", "known_error": "In our tests of r²SCAN on three crystals like wurtzite, d₃₃ was 2 to 20% from the measured one, and a soft crystal's coefficients, or those whose electrons' and atoms' parts largely cancel, can be much further off."}, "notes": ["The coefficients are the independent ones of one domain, in Voigt's notation, with x along a and y in the plane of a and b. e is for a held strain, and d for a free crystal.", "The remaining notes are on the crystal's structure and ground state.", "The gap in r²SCAN+rVV10 is typically 20 to 30% too narrow, by our tests."], "caution": "The crystal's structure or ground state is in some doubt; see the notes after the results.", "structure": {"cell": {"a": 4.086, "c": 6.706}, "sites": [["Mg", "1a", 0, 0, 0], ["Zn", "1b", "1/3", "2/3", 0.4989], ["Se", "1a", 0, 0, 0.6157], ["Se", "1b", "1/3", "2/3", 0.1341]], "relaxed_in": "r²SCAN+rVV10", "starting_structure": "a calculated one from the Open Quantum Materials Database"}, "values": {"largest_longitudinal_e_C_per_m2": 0.25, "largest_longitudinal_d_pC_per_N": 5.9, "largest_shear_d_pC_per_N": 10.8, "size_of_hydrostatic_d_pC_per_N": 0.4, "largest_longitudinal_g_mV_m_per_N": 80.8, "largest_thickness_coupling_k2_percent": 1.0, "largest_shear_thickness_coupling_k2_percent": 2.4, "largest_clamped_film_e31f_C_per_m2": 0.27, "largest_harvesting_figure_GPa": 1.0, "e_C_per_m2": {"e15": 0.14, "e22": 0.15, "e31": 0.14, "e33": -0.24}, "d_pC_per_N": {"d15": 8.2, "d22": 3.5, "d31": 2.2, "d33": -3.9}, "elastic_constants_GPa": {"C11": 87.9, "C12": 45.8, "C13": 37.9, "C33": 103, "C44": 17.0, "C14": -0.6}}, "ground_state": {"method": "r²SCAN+rVV10", "program": "dft", "energy_above_hull_meV_per_atom": 33, "magnetic_order": "none"}, "notes_on_the_results": {"notes": ["The longitudinal e is largest in size along (x, y, z) = (0.00, 0.93, 0.37), at +0.25 C/m². Of that, −0.16 comes from the electrons with the atoms held, and +0.41 from the atoms' shifts, to which the vibration at 299 cm⁻¹ (76% Mg and 24% Se, by kinetic energy) gives +0.39.", "A plate's most nearly longitudinal thickness vibration has a coupling k² of up to 1.0%, with the plate's normal along (x, y, z) = (0.00, 0.92, 0.39). Along it, the static permittivity with the cell held is 8.1, and the stiffness against stretching is 85 GPa. A shear thickness vibration's k² is up to 2.4%, with the normal along (x, y, z) = (0.00, 0.57, 0.82). Its motion is along (x, y, z) = (0.00, 0.88, −0.47), with an e of 0.21 C/m² in size and a stiffness at zero field of 26.6 GPa. The static permittivity along that normal is 8.0.", "In a film that its substrate holds in the plane, the transverse coefficient e₃₁,f, which is the charge on its faces for a stretch in the plane, is up to 0.27 C/m² in size, with the film's normal along (x, y, z) = (0.15, 0.92, 0.37). With that normal, e₃₁,f is −0.27 C/m² for a stretch along (x, y, z) = (−0.30, −0.32, 0.90), against −0.19 for one across that. Of the −0.27, +0.48 comes from the electrons with the atoms held, and −0.75 from the atoms' shifts. The harvesting figure e₃₁,f²/ε is up to 1.0 GPa, with the normal along (x, y, z) = (0.14, 0.92, 0.37), where the film's relative permittivity is 8.2.", "In size, the largest longitudinal d is 5.9 pC/N, along (x, y, z) = (0.00, 0.92, 0.39). The largest voltage coefficient g of a plate with electrodes on its faces, which is d over the free crystal's permittivity, both along its normal, is 80.8 mV m/N, along (x, y, z) = (0.00, 0.92, 0.39). The largest shear coefficient of any cut is 10.8 pC/N in size, with the field along a, and the shear in a plane that contains the field. The hydrostatic coefficient, which is the polarisation that an equal pressure on all sides gives, is 0.4 pC/N in size. For a field along the polar axis, in whichever sense gives the larger result, the least of the three principal strain coefficients is −2.2 pC/N.", "The remaining notes are on the crystal's structure and ground state.", "Another structure of this formula, one from Alexandria in space group Pna2_1, lies 9 meV per atom below the crystal."]}, "run_times": {"this_property": ["r²SCAN+rVV10 finite-difference Γ-point phonons with their ground state (4 atoms, 196 k-points): 18 s on 16 vCPUs (AMD EPYC).", "r²SCAN DFPT permittivity and Born charges with their ground state (4 atoms, 196 k-points, further k-points of its own for the field's response): 31 s on 4 vCPUs (AMD EPYC).", "r²SCAN+rVV10 single point with Berry-phase polarisation, 5 runs (4 atoms, 144 k-points): 15 to 27 s each on 4 vCPUs (AMD EPYC), summing to 1.9 min.", "Together these used 14 vCPU-minutes."]}}